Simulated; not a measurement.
{"formula": "Sr2Bi2O2S3", "space_group": "C2/m", "property": "point defect", "of": {"defect": "Pb on Bi's site"}, "method": {"name": "r²SCAN supercell at one k-point, searched from several starting structures in PBEsol, relaxed in VASP, given its energies by single points in our DFT code, corrected for its size, and set against HSE06's band edges", "program": "VASP 6.6.1 for the supercells' structures, with our DFT code for their energies, our DFT code for the band edges and the permittivity, and pydefect 0.10.1 for the correction", "known_error": "Twenty-four acceptors' levels were 0.26 eV from measured ones on average, and mostly too deep; formation energies were 0.5 eV off for Schottky and Frenkel pairs, nearly all in halides, and a like calculation of neutral oxygen vacancies was 0.8 eV off. All those tests but the oxygen vacancies' had VASP's energies for the supercells, and not our DFT code's. The cells weren't relaxed again in our DFT code, which would usually change the energies only slightly."}, "notes": ["Charges from +1 to −1 were calculated, in a supercell of 54 atoms whose images lie 10.0 Å apart. There, at one mean-value k-point, away from Γ, VASP relaxed nine defect structures with PBEsol, and then, with r²SCAN, the best at each charge that the defect held. A relaxation stops, often at its first step in the second functional, once it is predicted to gain under 4 meV more in the first or 8 meV in the second, and that gain is counted. One that runs out of steps may have up to 50 meV left. The size correction (after Kumagai and Oba) uses a static permittivity of 12 to 109 by axis.", "Spin–orbit coupling is left out, and could move a level in the 6p shell of Pb by half an eV or more, though hardly one in its 6s shell.", "The remaining notes are on the crystal's structure and ground state.", "Without spin–orbit coupling, the gap in r²SCAN of a compound of Pb, Bi or Po can be far wider than the real one, as it is in PbTe and Bi₂Te₃.", "With spin–orbit coupling a gap in r²SCAN is usually too narrow, so it needn't be nearer the real one than the gap without."], "caution": "Some of these results are doubtful; see the notes after them.", "values": {"host_band_gap_eV": 2.08, "stable_charges": [1, -1], "transition_levels": [{"charges": "+1/-1", "above_valence_band_eV": 0.11, "below_conduction_band_eV": 1.97}], "formation_energy_with_fermi_level_at_valence_band_top_eV": {"+1": 1.23, "-1": 1.44}, "formation_energy_with_fermi_level_in_mid_gap_eV": 0.4, "growth_for_these_energies": {"favours_the_defect": "most", "chemical_potentials_from_elements_at_0_K_eV": {"Pb": -0.61, "Bi": 0.0}, "in_equilibrium_with": ["elemental Bi", "solid SrSO₄ from the Materials Project", "solid Sr₃PbS₄ from our own calculations", "solid SrPbS₂ from OQMD"]}}, "structure": {"cell": {"a": 13.143, "b": 3.981, "c": 9.514, "beta": 124.19}, "sites": [["Sr", "4i", 0.0981, 0, 0.3913], ["Bi", "4i", 0.3079, 0, 0.8642], ["O", "4i", 0.313, 0, 0.6509], ["S", "2a", 0, 0, 0], ["S", "4i", 0.3705, 0, 0.2865]], "relaxed_in": "r²SCAN", "starting_structure": "a calculated one, made by putting other elements into a structure from the Materials Project or the Crystallography Open Database and relaxing it with the learned potential PET-OMat"}, "ground_state": {"method": "r²SCAN", "program": "our DFT code", "energy_above_hull_meV_per_atom": 0, "magnetic_order": "none"}, "notes_on_the_results": {"notes": ["Aligned by the mean electrostatic potential, HSE06's valence-band top lies 0.25 eV below r²SCAN's, and its conduction-band bottom 0.04 eV above r²SCAN's, whose gap is 1.78 eV with the supercell's settings. These values leave out spin–orbit coupling, which narrows the ground state's gap by 0.47 eV. Unless it is said below, a deep level stays put while those edges move, so its depth changes by that edge's shift.", "The formation energies and levels are from single points in our DFT code with r²SCAN, at the same k-point, on the structures that VASP relaxed: the perfect cell's and the defect's at charges of +1, 0 and −1. The elements' energies are our DFT code's too, as the chemical potentials are. The structures, the spins and the orbitals that decide which states count are VASP's. So are r²SCAN's own gap and band edges above.", "The level (+1/−1) takes more than one electron at once (negative U), and there the charge 0 lies 0.10 eV higher by a hydrogen-like estimate.", "At a charge of −1, it has 1 O at 2.18 Å and 4 S at 2.92 to 2.99 Å, where Bi had 1 O at 2.07 Å and 4 S at 2.78 to 2.89 Å. At a charge of +1, it has 1 O at 2.12 Å and 5 S at 2.69 to 2.87 Å, where Bi had 1 O at 2.07 Å and 4 S at 2.78 to 2.89 Å.", "O₂ is taken as no richer than at 1000 K and 1 bar, and all else is at 0 K. With the Fermi level less than 0.63 eV below the conduction-band bottom its energy is below zero, so it would form until it had pushed the Fermi level back.", "The level (+1/−1) lies so near the valence-band top that the charge +1 may not be stable. Only the nearest neighbours are listed, so longer bonds may be left out."]}, "run_times": {"this_property": ["Our DFT code, r²SCAN single point, 5 runs: from 7 s (9 atoms, 48 k-points) to 59 s (54 atoms, 1 k-point, spin-polarised) on 4 vCPUs, summing to 2.1 min.", "Our DFT code, HSE06 single point with band energies (9 atoms, 54 k-points, bands at 4 k-points): 1.7 min on 16 vCPUs (Intel Xeon).", "Our DFT code, r²SCAN single point with band energies (9 atoms, 108 k-points, bands at 4 k-points): 9 s on 4 vCPUs (Intel Xeon 6975P-C).", "Our DFT code, r²SCAN DFPT Γ-point phonons, permittivity and Born charges with their ground state (9 atoms, 81 k-points, further k-points of its own for the field's response): 54 s on 16 vCPUs (AMD EPYC).", "Our DFT code, r²SCAN DFPT Γ-point phonons with their ground state (9 atoms, 300 k-points): 41 s on 16 vCPUs (AMD EPYC).", "pydefect, finite-size charge corrections, 9 runs: 2 s each on 4 vCPUs, summing to 18 s.", "Its runs, timed or not, include those on the perfect crystal, and any on an element, but not those behind its hull of competing phases."]}}